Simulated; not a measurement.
{"formula": "Sr2CuAu2", "space_group": "C2/m", "property": "Mössbauer parameters", "of": {"nucleus": "197Au"}, "method": {"name": "r²SCAN", "program": "dft", "known_error": "Those of linear gold(I) were 11 to 38% too small, and those of square-planar gold(III) up to 1.9 mm/s off, most of all where the measured one is near zero."}, "notes": ["Spin–orbit coupling is left out, which can move the gradients at and beside Au. In our tests it moved some heavy elements' by next to nothing, and Bi's in Bi₂Se₃ by over half.", "Where the asymmetry is near 1, the signs and Vzz's axis say little.", "The line was fitted to shifts from −1.47 to +2.45 mm/s, so one outside that range may be further off."], "values": {"sites": {"Au1": {"isomer_shift_mm_per_s": null, "quadrupole_splitting_mm_per_s": 2.6, "Vzz_1e21_V_per_m2": 24.5, "asymmetry": 0.05, "Vzz_axis": "at 86° to its shortest bond (to Cu)"}, "Au2": {"isomer_shift_mm_per_s": null, "quadrupole_splitting_mm_per_s": -1.83, "Vzz_1e21_V_per_m2": -15.5, "asymmetry": 0.85, "Vzz_axis": "at 15° to its shortest bond (to Cu)"}}}, "structure": {"cell": {"a": 11.415, "b": 4.412, "c": 11.69, "beta": 117.4}, "sites": [["Sr", "4i", 0.088, 0, 0.3927], ["Sr", "4i", 0.3098, 0, 0.8575], ["Cu", "4i", 0.4132, 0, 0.1797], ["Au", "4i", 0.0538, 0, 0.9131], ["Au", "4i", 0.3709, 0, 0.3801]], "relaxed_in": "r²SCAN", "starting_structure": "a calculated one from the Alexandria database"}, "ground_state": {"method": "r²SCAN", "program": "dft", "energy_above_hull_meV_per_atom": 52, "magnetic_order": "none"}, "notes_on_the_results": {"notes": ["The parameters are for atoms at rest. Velocities are for the γ ray of 77.3 keV. The splitting has the sign of eQVzz, for the ground level's tabulated quadrupole moment Q of +547 mb (Stone, IAEA, INDC(NDS)-0833, 2021). A site's number counts its element's sites in the structure's order.", "At Au1 the isomer shift comes out as +6.14 mm/s.", "At Au2 the isomer shift comes out as +6.43 mm/s.", "By Löwdin's projections in the DFT code, Au1's d orbitals hold 9.72 electrons, and dxy + dx²−y² − (dxz + dyz)/2 − dz² is −0.01, with z along the axis of Vzz; Au2's d orbitals hold 9.72 electrons, and dxy + dx²−y² − (dxz + dyz)/2 − dz² is +0.01, with z along the axis of Vzz. These counts move charge from anions to cations, so they compare only between sites with like neighbours, and to about 0.03 electron. A positive imbalance makes Vzz more positive, but uneven p orbitals, which aren't counted, often outweigh it.", "The isomer shift is against a source in Pt, from the density at the nucleus by a straight line that is fitted to the measured shifts of 12 sites. It misses those by nearly a fifth of their range, so the shift isn't given as a value."]}, "run_times": {"this_property": ["r²SCAN single point with electric field gradients (10 atoms, 1,680 k-points): 63 s on 16 vCPUs (Intel Xeon).", "r²SCAN single point with electric field gradients on a coarser k-mesh as a check (10 atoms, 864 k-points): 32 s on 16 vCPUs (Intel Xeon).", "r²SCAN single point (10 atoms, 400 k-points): 23 s on 16 vCPUs (AMD EPYC).", "Together these used 31 vCPU-minutes."]}}